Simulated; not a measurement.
{"formula": "Fe3PdN", "space_group": "Pm-3m", "property": "orbital make-up of the electronic states", "method": {"name": "r²SCAN, with Löwdin's projections of the states", "program": "our DFT code", "known_error": "In our tests on 61 crystals, our DFT code and VASP agreed within 0.05 eV on a centre and 1 point on a share nine times in ten, but another choice of orbitals often changes a share by 10 to 60% of itself, and typically moves a centre by 0.1 eV, or by 0.3 for an early metal's d and 0.7 for a metal's p."}, "notes": ["Our DFT code projects the states on free atoms' orbitals, made orthogonal by Löwdin's method, and our own script averages over energy, so counts and shares are approximate.", "A shell's centre is the mean energy of the middle 80% of its filled states, over all its element's atoms, and its marks are the means around their 10% and 90% points. Its count includes its share of the bonds, so a formally empty shell has one too.", "What a shell has below the lowest energy that is counted, as in the 2s bands of N, O and F, is left out, so its count can be short.", "Energies are from the Fermi level, and states are counted down to −12 eV. A shell may have gaps between its marks, so its centre is a mean and needn't be a level. Weight in a distant band can pull a mark far out, and the centre too.", "Densities of states are of both spins, and are converged to about 5%, except beside narrow peaks and in dips. Those at the Fermi level are averaged over about 0.1 eV, so beside a steep edge they take in its tail.", "The rest of the states lies in shells that aren't named, such as most elements' outer s, or in no orbital, as between the atoms. Most metals' empty p shells aren't projected on, so their neighbours' counts and shares take in part of that weight.", "The remaining notes are on the crystal's structure and ground state.", "r²SCAN can give a metal moments that are too large, or that the real one lacks, and can choose the wrong order."], "structure": {"cell": {"a": 3.846}, "sites": [["Fe", "3c", 0, 0.5, 0.5], ["Pd", "1a", 0, 0, 0], ["N", "1b", 0.5, 0.5, 0.5]], "relaxed_in": "r²SCAN", "starting_structure": "a calculated one from the Materials Project"}, "values": {"filled_shells": {"Fe 3d": {"electrons_per_atom": 6.5, "centre_eV": -3.17, "lower_mark_eV": -5.8, "upper_mark_eV": -0.8}, "Pd 4d": {"electrons_per_atom": 9.4, "centre_eV": -3.4, "lower_mark_eV": -5.0, "upper_mark_eV": -1.7}, "N 2p": {"electrons_per_atom": 4.4, "centre_eV": -6.6, "lower_mark_eV": -8.3, "upper_mark_eV": -2.3}}, "states_at_the_fermi_level_per_eV_per_atom": 0.66, "mean_states_per_eV_per_atom_in_ranges_from_the_fermi_level": {"−1.5 to 0 eV": 0.73, "−0.3 to 0 eV": 0.58, "0 to 0.3 eV": 0.65, "0 to 1.5 eV": 0.82}, "shares_at_the_fermi_level_percent": {"Fe 3d": 82, "Pd 4d": 8, "N 2p": 3, "the rest": 6}, "states_at_the_fermi_level_per_eV_per_atom_of_its_element": {"Fe 3d": 0.9, "Pd 4d": 0.28, "N 2p": 0.1}}, "ground_state": {"method": "r²SCAN", "program": "our DFT code", "energy_above_hull_meV_per_atom": 0, "magnetic_order": "ferromagnetic"}, "notes_on_the_results": {"notes": ["Within 1.5 eV of the Fermi level the density of states, per eV and atom and averaged over about 0.1 eV, is highest (1.50) at +1.45 eV. Within 1.5 eV of the Fermi level it is lowest (0.36) at −0.75 eV."]}, "run_times": {"this_property": ["Our DFT code, r²SCAN single point with density of states (5 atoms, 9×9×9 k-mesh, 17×17×17 k-mesh for the density of states, spin-polarised): 18 s on 4 vCPUs (Intel Xeon)."]}}